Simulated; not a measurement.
{"formula": "La6CN3F2", "space_group": "C2/m", "property": "orbital make-up of the electronic states", "method": {"name": "r²SCAN, with Löwdin's projections of the states", "program": "our DFT code", "known_error": "In our tests on 61 crystals, our DFT code and VASP agreed within 0.05 eV on a centre and 1 point on a share nine times in ten, but another choice of orbitals often changes a share by 10 to 60% of itself, and typically moves a centre by 0.1 eV, or by 0.3 for an early metal's d and 0.7 for a metal's p."}, "notes": ["Our DFT code projects the states on free atoms' orbitals, made orthogonal by Löwdin's method, and our own script averages over energy, so counts and shares are approximate.", "A shell's centre is the mean energy of the middle 80% of its filled states, over all its element's atoms, and its marks are the means around their 10% and 90% points. Its count includes its share of the bonds, so a formally empty shell has one too.", "What a shell has below the lowest energy that is counted, as in the 2s bands of N, O and F, is left out, so its count can be short.", "Energies are from the Fermi level, and states are counted down to −12 eV. A shell may have gaps between its marks, so its centre is a mean and needn't be a level. Weight in a distant band can pull a mark far out, and the centre too.", "Densities of states are of both spins, and are converged to about 5%, except beside narrow peaks and in dips. Those at the Fermi level are averaged over about 0.1 eV, so beside a steep edge they take in its tail.", "The rest of the states lies in shells that aren't named, such as most elements' outer s, or in no orbital, as between the atoms. Most metals' empty p shells aren't projected on, so their neighbours' counts and shares take in part of that weight.", "The d shell of La is wide enough to take in part of the neighbours' states, so its weight in the filled states and at the Fermi level can be too high.", "The f shell of La is empty in the free atom, so its count is mixed in from other states, and its weight in the filled states and at the Fermi level depends much on the projection."], "structure": {"cell": {"a": 6.47, "b": 11.249, "c": 6.564, "beta": 109.51}, "sites": [["La", "4i", 0.2368, 0, 0.7387], ["La", "8j", 0.249, 0.1604, 0.2688], ["C", "2a", 0, 0, 0], ["N", "2d", 0, 0.5, 0.5], ["N", "4h", 0, 0.1584, 0.5], ["F", "4g", 0, 0.331, 0]], "relaxed_in": "r²SCAN", "starting_structure": "a calculated one from the Alexandria database"}, "values": {"filled_shells": {"La 5d": {"electrons_per_atom": 1.7, "centre_eV": -2.32, "lower_mark_eV": -6.0, "upper_mark_eV": -0.4}, "La 4f": {"electrons_per_atom": 0.2, "centre_eV": -2.27, "lower_mark_eV": -5.4, "upper_mark_eV": -0.3}, "C 2p": {"electrons_per_atom": 3.1, "centre_eV": -1.52, "lower_mark_eV": -2.8, "upper_mark_eV": -1.1}, "N 2p": {"electrons_per_atom": 3.9, "centre_eV": -3.06, "lower_mark_eV": -3.5, "upper_mark_eV": -2.4}, "F 2p": {"electrons_per_atom": 5.5, "centre_eV": -8.11, "lower_mark_eV": -8.2, "upper_mark_eV": -8.0}}, "states_at_the_fermi_level_per_eV_per_atom": 0.33, "mean_states_per_eV_per_atom_in_ranges_from_the_fermi_level": {"−1.5 to 0 eV": 0.37, "−0.3 to 0 eV": 0.32, "0 to 0.3 eV": 0.35, "0 to 1.5 eV": 0.46}, "shares_at_the_fermi_level_percent": {"La 5d": 77, "La 4f": 12, "C 2p": 4, "N 2p": 3, "F 2p": 1, "the rest": 3}, "states_at_the_fermi_level_per_eV_per_atom_of_its_element": {"La 5d": 0.51, "La 4f": 0.078, "C 2p": 0.16, "N 2p": 0.04, "F 2p": 0.022}}, "ground_state": {"method": "r²SCAN", "program": "our DFT code", "energy_above_hull_meV_per_atom": 25, "magnetic_order": "none"}, "notes_on_the_results": {"notes": ["Within 1.5 eV of the Fermi level the density of states, per eV and atom and averaged over about 0.1 eV, is highest (1.09) at the lower end of that range. Within 1.5 eV of the Fermi level it is lowest (0.14) at −0.95 eV."]}, "run_times": {"this_property": ["Our DFT code, r²SCAN single point with density of states (12 atoms, 294 k-points, 1,584-point k-mesh for the density of states): 60 s on 16 vCPUs (AMD EPYC)."]}}